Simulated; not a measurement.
{"formula": "Tm5Re2O12", "space_group": "C2/m", "property": "band gap and magnetic moments under pressure", "method": {"name": "r²SCAN, from cells of slightly less and more volume with the shape and atoms relaxed, at 0 K", "program": "our DFT code", "known_error": "In our tests of r²SCAN on nine mostly stiff crystals without moments, the gap's dE/d ln V was on average 1.0 eV from the measured one and its dE/dP 7 meV per GPa, though a soft crystal's error per GPa can be many times that, and those tests say nothing of a magnet's slopes; none of those tests used our PAW files with 4f in the core."}, "notes": ["With 4f held in the core, the band edges are those of the other electrons, and the real crystal may have a 4f level between them.", "The remaining notes are on the crystal's structure and ground state.", "Tm is calculated as trivalent, with its 4f electrons held in the core, so their moment and levels are left out. Its PAW file is pslibrary's, regenerated with an added f projector that was set by agreement with VASP.", "Tm's empty 4f level may really lie below the conduction band, and narrow the gap.", "The ground state's band edges weren't searched for again with spin–orbit coupling, so its gap with that may be too wide. The ground state's two gaps alone don't show whether spin–orbit coupling has inverted the bands.", "The ground state's values with spin–orbit coupling are our DFT code's without it, plus the changes that VASP finds in r²SCAN, since our DFT code can't add it with our PAW files that hold 4f electrons in the core.", "r²SCAN can choose the wrong magnetic order, or give one to a crystal that really has none."], "caution": "Some of these results are doubtful; see the notes after them.", "values": {"gap_slope_with_pressure_meV_per_GPa": -3.9, "gap_slope_with_log_volume_eV": 0.75, "least_direct_gap_slope_with_log_volume_eV": 0.72, "log_moment_slope_with_log_volume": 0.28, "hydrostatic_bulk_modulus_GPa": 191}, "structure": {"cell": {"a": 12.175, "b": 5.561, "c": 7.378, "beta": 107.92}, "sites": [["Tm", "2a", 0, 0, 0], ["Tm", "4i", 0.3026, 0, 0.1405], ["Tm", "4i", 0.3144, 0, 0.6769], ["Re", "4h", 0, 0.2137, 0.5], ["O", "4i", 0.0023, 0, 0.292], ["O", "4i", 0.4992, 0, 0.3196], ["O", "8j", 0.1536, 0.2522, 0.0726], ["O", "8j", 0.1667, 0.2544, 0.5864]], "relaxed_in": "r²SCAN", "starting_structure": "a measured one from the Crystallography Open Database"}, "ground_state": {"method": "r²SCAN", "program": "our DFT code", "energy_above_hull_meV_per_atom": 0, "band_gap_eV": 0.11, "band_gap_with_spin_orbit_eV": 0.08, "magnetic_order_without_4f_moments": "ferromagnetic", "kind_of_order_is_decided_in_this_method": false}, "notes_on_the_results": {"notes": ["With 1% less and more volume (steps of 0.01 in ln V), and the shape and atoms relaxed, in the same magnetic order, the pressure changes by +1.95 and −1.87 GPa, which is a bulk modulus of 191 GPa. Each 1% of volume changes a by 0.30%, b by 0.34% and c by 0.35%, and the angles too.", "The r²SCAN gap changes by −7 meV when squeezed and by +7 meV when stretched, so dE/d ln V is 0.75 eV and dE/dP is −3.9 meV per GPa.", "The least direct gap changes by −7 meV when squeezed and by +7 meV when stretched, so its dE/d ln V is 0.72 eV and its dE/dP is −3.8 meV per GPa.", "The integral of the spin density's size, which is 0.06 μB per atom, changes by −0.28% when squeezed and by +0.27% when stretched, so d ln m/d ln V is 0.28. The net moment doesn't change.", "A slope of under 1 eV in the volume is within the method's error, so even its sign is unsure.", "Spin–orbit coupling may invert the bands, and these values, which leave it out, could then be far off.", "The remaining notes are on the crystal's structure and ground state.", "The magnetic order is undecided, since the lowest states are too close to rank with confidence.", "In r²SCAN, a gap as narrow as this crystal's is often half the real one, or less."]}, "run_times": {"this_property": ["Our DFT code, r²SCAN relaxation in a fixed cell, 7 runs (19 atoms, 200 k-points, spin-polarised): from 42 s (3 steps) to 63 s (5 steps) on 16 vCPUs (AMD EPYC), summing to 5.9 min.", "Our DFT code, r²SCAN single point with band energies, 3 runs (19 atoms, 200 k-points, bands at 157 k-points, spin-polarised): 34 to 36 s each on 16 vCPUs (AMD EPYC), summing to 1.8 min.", "Together these used 2.0 vCPU-hours."]}}